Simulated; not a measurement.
{"formula": "Na2CeCu2Te4", "space_group": "C2/m", "property": "band gap", "method": {"name": "HSE06, without phonons or spin–orbit coupling", "program": "dft", "known_error": "In our tests HSE06 left no gap in two magnets that are measured to have one of about 1 eV or more."}, "notes": ["The calculation keeps the crystal's symmetry, so it could miss a gap that needs orbitals or charges to order, or atoms to pair.", "The remaining notes are on the crystal's structure and ground state.", "r²SCAN leaves the 4f electron of trivalent Ce at the Fermi level, which can make an insulator a metal. A partly filled 4f shell has several states in r²SCAN, and a calculation can end in one that is up to 0.1 eV per atom above the lowest."], "caution": "The crystal's structure or ground state is in some doubt; see the notes after the results.", "structure": {"cell": {"a": 15.596, "b": 4.198, "c": 8.164, "beta": 113.36}, "sites": [["Na", "4i", 0.1268, 0, 0.5593], ["Ce", "2a", 0, 0, 0], ["Cu", "4i", 0.3087, 0, 0.9995], ["Te", "4i", 0.2151, 0, 0.2102], ["Te", "4i", 0.48, 0, 0.2561]], "relaxed_in": "r²SCAN+rVV10", "starting_structure": "a calculated one, made by putting other elements into a structure from the Materials Project or the Crystallography Open Database and relaxing it with the learned potential PET-OMat"}, "values": {"band_gap_eV": 0.0, "sizes_of_the_largest_moments_within_atomic_spheres_μB": {"Ce": 0.92}}, "ground_state": {"method": "r²SCAN+rVV10", "program": "dft", "energy_above_hull_meV_per_atom": 36, "band_gap_eV": 0.0, "band_gap_with_spin_orbit_eV": 0.0, "magnetic_order": "antiferromagnetic", "kind_of_order_is_decided_in_this_method": false}, "notes_on_the_results": {"notes": ["The remaining notes are on the crystal's structure and ground state.", "The magnetic order is undecided, since the lowest states are too close to rank with confidence. DFT often gives a metal weak moments that the real one lacks, so this one's may not be real."]}, "run_times": {"this_property": ["HSE06 single point with band energies (18 atoms, 32 k-points, bands at 5 k-points, spin-polarised): 79 min on 32 vCPUs (Intel Xeon).", "PBEsol+U single point, 2 runs (18 atoms, 6 k-points, spin-polarised): 16 s to 11 min each on 4 vCPUs.", "PBEsol+U search for the lowest filling of the orbitals (18 atoms, 6 k-points, spin-polarised, light settings): 5.2 min on 4 vCPUs (Intel Xeon).", "HSE06 single point with band energies, with its SCF unconverged, 2 runs (18 atoms, 32 k-points, bands at 5 k-points, spin-polarised): 6.0 to 11 min each on 32 vCPUs (Intel Xeon).", "Together these used 53 vCPU-hours."]}}